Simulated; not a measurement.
{"formula": "Ca2CeWO6", "space_group": "R-3", "property": "band gap", "method": {"name": "HSE06, without phonons or spin–orbit coupling", "program": "dft", "known_error": "In our one test on a magnet of a 4d or 5d metal HSE06's gap was about 2 eV wider than the measured one, and in 44 magnetic insulators of 3d metals it missed by 0.7 eV on average."}, "notes": ["The least direct gap is taken within one spin.", "HSE06's band edges were sought on its k-mesh, at points where the ground state's bands lie at or near their edges, and where its own levels pointed to a narrower gap. So a place that symmetry doesn't fix is usually taken from those bands, and is only rough.", "Spin–orbit coupling, which is left out, splits a partly filled f shell, and may change this gap markedly.", "An atomic sphere holds only a third to three quarters of a 4d or 5d ion's spin.", "Coordinates of k are in the reciprocal axes of the conventional cell.", "The remaining notes are on the crystal's structure and ground state.", "The gap in r²SCAN+U may be too narrow, but a U on Mo or W can also open a gap in a crystal that is really a metal.", "The magnetic orders were compared without spin–orbit coupling, which is strong on W, and can change which is lowest.", "r²SCAN+U can choose the wrong magnetic order, or give one to a crystal that really has none."], "caution": "Some of these results are doubtful; see the notes after them.", "structure": {"cell": {"a": 5.919, "c": 13.873}, "sites": [["Ca", "6c", 0, 0, 0.2779], ["Ce", "3a", 0, 0, 0], ["W", "3b", 0, 0, 0.5], ["O", "18f", 0.0461, 0.4079, 0.249]], "relaxed_in": "r²SCAN+U (U = 1 eV on Ce and 3 eV on W)", "starting_structure": "a calculated one from the Alexandria database"}, "values": {"band_gap_eV": 1.32, "gap_type": "indirect", "valence_top_at": "near k = (0.25, 0.5, 0.5)", "conduction_bottom_at": "Γ", "least_direct_gap_eV": 1.67, "least_direct_gap_at": "near k = (0, 0.5, 0.25)", "band_gap_with_spin_orbit_eV": null, "sizes_of_the_largest_moments_within_atomic_spheres_μB": {"Ce": 0.95, "W": 0.42}}, "ground_state": {"method": "r²SCAN+U", "program": "dft", "energy_above_hull_meV_per_atom": 124, "band_gap_eV": 0.83, "band_gap_with_spin_orbit_eV": 0.63, "magnetic_order": "ferromagnetic"}, "notes_on_the_results": {"notes": ["Both edges belong to the majority spin.", "HSE06 can hold up moments and open a false gap in a compound of a 4d or 5d metal that is really a metal, as many ruthenates and molybdates are.", "HSE06 with spin–orbit coupling isn't set up here for magnets. The change that the coupling makes in r²SCAN+U would leave a gap of 1.11 eV, but what it does to this partly filled shell there needn't hold in HSE06.", "The remaining notes are on the crystal's structure and ground state.", "One compound that might be among its lowest competing phases, Ce₁₆O₂₇ (from the Materials Project, space group P1, with 86 atoms in its primitive cell), went uncalculated, so the energy above the hull may be too low.", "The lowest calculated mixture of competing phases rests on the fitted energy of W, with which that metal's compounds are usually off by 0.1 eV for each of its atoms, and seldom by over 0.3. Alloys and other metal-rich compounds of W are left out in r²SCAN+U, and one of them might lower the mixture."]}, "run_times": {"this_property": ["HSE06 single point, 2 runs (10 atoms, 4×4×4 k-mesh, spin-polarised): 55 to 98 s each on 16 vCPUs (Intel Xeon).", "PBEsol+U single point, 2 runs (10 atoms, 3×3×3 k-mesh, spin-polarised): 8 to 9 s each on 4 vCPUs (Intel Xeon).", "PBEsol+U search for the lowest filling of the orbitals (10 atoms, 3×3×3 k-mesh, spin-polarised, light settings): 58 s on 4 vCPUs (Intel Xeon).", "HSE06 single point with band energies (10 atoms, 4×4×4 k-mesh, bands at 1 k-point, spin-polarised): 2.3 min on 16 vCPUs (Intel Xeon).", "Together these used 83 vCPU-minutes."]}}